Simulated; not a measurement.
{"property": "core-level binding energies and their shifts (XPS)", "surface": "bare Ru(0001)", "species": "SiCl2 (silicon dichloride), adsorbed whole. Its Si is bonded to 3 Ru of the surface; 1 of its Cl is bonded to 1 Ru of the surface.", "structure_from": "r²SCAN+rVV10 in our DFT code relaxed it, after a search with a learned potential. It's the lowest structure found in which the adsorbate stays whole, but the search also met a lower product of a reaction. In that functional it lies at -3.87 eV from the clean slab and the free adsorbate.", "series": ["Core levels after adsorption of SiCl2 on the close-packed faces of bare metals, changing the metal", "Core levels after adsorption of SiCl2 on the metals, nitrides and oxides that meet in selective deposition, changing the surface", "Core levels after adsorption of SiCl2 on Ru(0001), changing how the surface is ended"], "slab": "The slab was cut from the bulk crystal, with 4 atomic layers. The lowest 2 are held at the bulk's places. Here its cell has 64 Ru, Si and 2 Cl in all, on 1.01 nm², which makes 0.99 of the added species per nm².", "definition": "A binding energy is the energy that takes one electron out of that atom's core shell, with the other electrons relaxed and the nuclei held, as in the main line of an X-ray photoelectron spectrum (XPS). It counts from the Fermi level. For a shift from a gas, the clean face's work function is added. A shift is this line less the other, so that a positive one is a higher binding energy. Its initial-state part is the change in the depth of the shell's Kohn–Sham level without a hole, and its final-state part is the rest, which is negative where the hole is better screened. Satellites, multiplets and vibrations are left out.", "method": "Plane-wave PAW DFT in VASP 6.6.1, in r²SCAN, RPBE and PBEsol, all on that one structure, with a cutoff of 450 eV, real-space projectors, Gaussian smearing of 0.15 eV, a shifted 3×3 mesh, and the Coulomb kernel cut off across the vacuum. The PAW files are Ru, Si_GW and Cl_GW. Each energy is the difference of two self-consistent total energies, with and without the hole (ΔSCF). The hole is spherical and has no spin, and the rest of the core is frozen. The runs have no spin. The electron goes to the Fermi level. Our own classical correction, for a charge and its mirror image with the calculated dipole, takes out the repulsion of the hole's periodic images. Charges are Bader's, from critic2, and count the hole's own. They're only a rough guide to a shift, since a hole makes its atom's basin swell, and the border between two atoms of one element moves easily. So a species' gain of Bader electrons overstates what the hole draws from the slab, most of all where its atom is bonded to the surface. A bond here is a distance within about 0.4 Å of the sum of two covalent radii.", "scale": "The calculation gives only differences, so each functional is made to match one measured line of each element, which no shift depends on: Si 2p3/2 at 107.1 eV in SiH4 gas (our estimate from the 107.3 eV that Ozaki et al., 2016 give for Si 2p, which we take for the doublet's centre); Cl 2p3/2 at 207.39 eV in HCl gas (as given by Beach, 1985); Ru 3d5/2 at 280 eV from the Fermi level in ruthenium (as given by the X-Ray Data Booklet).", "known_errors": "Our lab check was on faces of metals, clean and with atoms or small molecules. r²SCAN missed 19 measured shifts of the substrate's own top atoms by 0.07 eV on average, or 20% of their mean size (RPBE by 0.06 eV and PBEsol by 0.06 eV), and by 0.1 at most, and had the right sign in 15 of the 15 of 0.2 eV or more. It missed 34 binding energies by 0.20 eV on average, or 0.05% (RPBE by 0.26 eV and PBEsol by 0.27 eV), and by 0.7 at most. In a change of those from one species or surface to another it missed by 0.29 eV, or 23% of the changes' mean size. That met our own marks. It had no case like this one, with such a species on this sort of substrate, so these values' errors may be larger. On the molecules by which we chose the PAW files, r²SCAN's shifts differed on average from those of all-electron PySCF, whose whole core relaxes, by 0.18 eV for Si (7%; 6 molecules; 0.11 eV in the final-state part alone), 0.09 eV for Cl (3%; 7 molecules; 0.03 eV in the final-state part alone) and 0.34 eV for Ru (5%; 3 molecules; 0.07 eV in the final-state part alone). In tests on Al, Cu or Ru, a line moved by 0.02 eV on average and 0.07 at most with the holes twice as far apart, at the same coverage (6 holes, in PBEsol); by 0.01 eV on average and 0.02 at most with a finer k-mesh (6 holes, in PBEsol); by 0.04 eV on average and 0.14 at most with a cutoff of 600 eV and exact projectors (6 holes, in r²SCAN). At the top of a tall species the holes' distance moved one by 0.11 eV. No thicker slab of a metal was tested. No shift of a surface species from a free molecule was checked against measurements, and such a one also has the error of the face's vacuum level. The lines are for this coverage, and include the field of the species in the other cells. In three PBEsol tests outside metals, a quarter of the coverage moved a line by 0.14 to 0.37 eV, or 14 to 27% of the species' change to the vacuum level. A line also depends on its structure: bonds 0.02 Å shorter moved one molecule's Hf 4f by 0.22 eV.", "substrate": {"about": "Its own lines are of a hole in a supercell of 96 atoms of the bulk crystal, at the slab's calculated lattice. The scales' crystals have lattices of their own, so even a pure metal's line can differ a little from the one that sets its scale.", "binding_energy_eV": {"Ru 3d5/2": {"r²SCAN": 279.99, "RPBE": 280.0, "PBEsol": 279.99}}, "clean_face's_work_function_eV": {"r²SCAN": 5.05, "RPBE": 4.87, "PBEsol": 5.17}, "work_function_with_the_species_in_r²SCAN_eV": 5.23}, "lines": [{"line": "Si 2p3/2", "atom": "Si1", "which_is": "Si in SiCl2, bonded to 2 Cl, and to 3 Ru of the surface", "atoms_like_it_with_itself": 1, "bond_lengths_ang": {"Cl": [2.06, 2.22], "surface Ru": [2.34, 2.34, 2.83]}, "height_over_the_clean_face's_outermost_heavy_atom_ang": 1.9, "binding_energy_eV": {"r²SCAN": 100.08, "RPBE": 100.09, "PBEsol": 100.16}, "shifts": [{"from": "free SiCl2's Si bonded to 2 Cl", "eV": {"r²SCAN": -4.1, "RPBE": -4.12, "PBEsol": -3.89}, "initial-state_part_in_r²SCAN_eV": -0.33, "final-state_part_in_r²SCAN_eV": -3.77}], "in_r²SCAN": {"bader_charge_without_and_with_the_hole_e": [1.57, 0.69], "species'_gain_of_bader_electrons_with_the_hole": 1.46, "correction_for_the_hole's_images_already_included_eV": 0.0}}, {"line": "Cl 2p3/2", "atom": "Cl2", "which_is": "Cl in SiCl2, bonded to Si, and to Ru of the surface", "atoms_like_it_with_itself": 1, "bond_lengths_ang": {"Si": [2.22], "surface Ru": [2.5]}, "height_over_the_clean_face's_outermost_heavy_atom_ang": 2.5, "binding_energy_eV": {"r²SCAN": 198.73, "RPBE": 198.76, "PBEsol": 198.76}, "shifts": [{"from": "free SiCl2's Cl bonded to Si", "eV": {"r²SCAN": -2.35, "RPBE": -2.43, "PBEsol": -2.22}, "initial-state_part_in_r²SCAN_eV": 0.53, "final-state_part_in_r²SCAN_eV": -2.88}], "in_r²SCAN": {"bader_charge_without_and_with_the_hole_e": [-0.66, -0.08], "species'_gain_of_bader_electrons_with_the_hole": 0.72, "correction_for_the_hole's_images_already_included_eV": -0.02}}, {"line": "Cl 2p3/2", "atom": "Cl3", "which_is": "Cl in SiCl2, bonded to Si", "atoms_like_it_with_itself": 1, "bond_lengths_ang": {"Si": [2.06]}, "height_over_the_clean_face's_outermost_heavy_atom_ang": 3.7, "binding_energy_eV": {"r²SCAN": 198.74, "RPBE": 198.77, "PBEsol": 198.72}, "shifts": [{"from": "free SiCl2's Cl bonded to Si", "eV": {"r²SCAN": -2.34, "RPBE": -2.42, "PBEsol": -2.25}, "initial-state_part_in_r²SCAN_eV": -0.08, "final-state_part_in_r²SCAN_eV": -2.26}], "in_r²SCAN": {"bader_charge_without_and_with_the_hole_e": [-0.74, -0.07], "species'_gain_of_bader_electrons_with_the_hole": 0.8, "correction_for_the_hole's_images_already_included_eV": -0.09}}, {"line": "Ru 3d5/2", "atom": "Ru4", "which_is": "surface Ru bonded to 9 Ru, and to Cl and Si of the species", "atoms_like_it_with_itself": 1, "bond_lengths_ang": {"Ru": "2.59 to 2.78", "species Cl": [2.5], "species Si": [2.83]}, "height_over_the_clean_face's_outermost_heavy_atom_ang": 0.0, "binding_energy_eV": {"r²SCAN": 279.76, "RPBE": 279.77, "PBEsol": 279.79}, "shifts": [{"from": "the substrate's own line", "eV": {"r²SCAN": -0.24, "RPBE": -0.23, "PBEsol": -0.2}, "initial-state_part_in_r²SCAN_eV": -0.19, "final-state_part_in_r²SCAN_eV": -0.05}], "in_r²SCAN": {"bader_charge_without_and_with_the_hole_e": [0.09, -0.2], "correction_for_the_hole's_images_already_included_eV": 0.0}}, {"line": "Ru 3d5/2", "atom": "Ru5", "which_is": "surface Ru bonded to 9 Ru, and to Si of the species", "atoms_like_it_with_itself": 2, "bond_lengths_ang": {"Ru": "2.60 to 2.82", "species Si": [2.34]}, "height_over_the_clean_face's_outermost_heavy_atom_ang": 0.0, "binding_energy_eV": {"r²SCAN": 279.59, "RPBE": 279.59, "PBEsol": 279.58}, "shifts": [{"from": "the substrate's own line", "eV": {"r²SCAN": -0.41, "RPBE": -0.4, "PBEsol": -0.41}, "initial-state_part_in_r²SCAN_eV": -0.42, "final-state_part_in_r²SCAN_eV": 0.01}], "in_r²SCAN": {"bader_charge_without_and_with_the_hole_e": [-0.28, -0.55], "correction_for_the_hole's_images_already_included_eV": 0.0}}], "agreement_of_the_functionals": {"shifts_whose_sign_they_agree_on": 5, "shifts_whose_sign_they_disagree_on": 0, "their_mean_span": "0.13 eV, or 7% of the shifts' mean size"}, "clean_face's_top_atoms'_binding_energies_in_r²SCAN_eV": ["Ru bonded to 9 Ru, 0.0 Å deep: 279.65", "Ru bonded to 12 Ru, 2.0 Å deep: 280.16"], "structure": {"about": "In Å, with z along the outward normal. The atoms with lines are numbered, and the rest of the species and the slab's nearest atoms follow.", "cell_ang": [[10.788, 0.0, 0.0], [-5.394, 9.343, 0.0], [0.0, 0.0, 20.0]], "atoms": ["Si1 0.00 0.00 0.00", "Cl2 -1.83 -1.05 0.67", "Cl3 0.84 0.47 1.82", "Ru4 -1.87 -1.07 -1.83", "Ru5 -0.49 1.35 -1.84", "Ru 0.92 -1.10 -1.85", "Ru -3.18 -0.28 -3.92", "Ru -1.83 -2.61 -3.92", "Ru -1.84 2.06 -3.96", "Ru 0.87 2.05 -3.94", "Ru -1.83 3.61 -1.88", "Ru -0.48 -0.28 -3.93", "Ru 0.86 3.62 -1.88", "Ru -4.56 -1.05 -1.89", "Ru -3.19 -3.42 -1.89", "Ru -3.20 1.30 -1.89", "Ru 2.23 1.29 -1.88", "Ru -0.48 -3.42 -1.89"]}, "run_times": ["the ground state of a slab in VASP, in PBEsol and then RPBE and then r²SCAN (67 atoms): 1,389 s on 16 vCPUs (AMD EPYC).", "a core hole of a slab in VASP, in PBEsol and then RPBE and then r²SCAN, 5 runs (67 atoms): 1,419 to 1,835 s each on 16 vCPUs (AMD EPYC, Intel Xeon)."]}